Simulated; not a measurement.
{"formula": "MnAl10", "space_group": "Fd-3m", "property": "surface energy and work function", "of": {"face": "(1 1 0)", "terminations": ["5 Al, with 2 Al at 1.02 Å beneath it as cut", "MnAl5, with 5 Al at 1.36 Å beneath it as cut"]}, "method": {"name": "r²SCAN on a slab", "program": "dft", "known_error": "In our r²SCAN tests on four faces of Fe and Ni, work functions were 0.25 to 1.0 eV too low, and Fe's mean surface energy matched measurement; other magnets' are untested."}, "notes": ["The slab was started in the crystal's magnetic order, and no other was tried at the face.", "The surface stress is rough: in our test on one face of a metal, it went from 0.8 to 1.9 N/m with the mesh and the thickness.", "The moments are sizes, for each element's outermost atoms, however deep those lie. Each is within a sphere whose radius is about 0.4 of its atom's shortest bond, so a change in that bond at the face changes the value by that alone.", "The cut breaks 38.9 Al–Al (2.65 to 3.04 Å) and 6.9 Mn–Al (2.53 to 2.79 Å) bonds per nm², for the two new faces together.", "The slab's two sides differ, so its energy and stress are their means, and any pair of numbers is in the order of the terminations.", "The slab is bare and stoichiometric. A learned potential (PET-OMat) chose its cut and starting positions, from which r²SCAN relaxed it, with its middle held. A reconstruction may have been missed, and no other thickness was tried.", "The remaining notes are on the crystal's structure and ground state.", "r²SCAN can give a metal moments that are too large, or that the real one lacks, and can choose the wrong order."], "values": {"mean_surface_energy_J_per_m2": 1.07, "work_function_eV": [4.26, 4.34], "mean_tensile_surface_stress_averaged_over_directions_N_per_m": 1.5, "outer_atoms_move_out_from_slab_middle_A": [{"Al": {"least": -0.06, "greatest": 0.11}}, {"Mn": -0.26, "Al": {"least": -0.44, "greatest": 0.32}}], "moment_within_spheres_of_topmost_atoms_μB": [{"Mn": 2.61}, {"Mn": 2.72}], "their_moment_within_spheres_in_the_crystal_μB": [{"Mn": 2.25}, {"Mn": 2.25}]}, "structure": {"origin_choice": 2, "cell": {"a": 14.267}, "sites": [["Mn", "16c", 0, 0, 0], ["Al", "16d", 0.5, 0.5, 0.5], ["Al", "48f", 0.2628, 0.125, 0.125], ["Al", "96g", 0.0594, 0.0594, 0.8237]], "relaxed_in": "r²SCAN", "starting_structure": "a guess, made by putting other elements into another crystal's structure, and relaxing or resizing it with learned potentials", "slab": {"atoms": 132, "thickness_A": 15.1, "surface_cell": {"a": 10.09, "b": 14.27, "gamma": 90.0}}}, "ground_state": {"method": "r²SCAN", "program": "dft", "energy_above_hull_meV_per_atom": 59, "magnetic_order": "ferromagnetic"}, "notes_on_the_results": {"notes": ["Another cut of this face gives 1.06 J/m², as the mean of its two sides."]}, "run_times": {"this_property": ["The learned potential PET-OMat, first guess at the structure, which DFT may not use (44 atoms): 11 s on 4 vCPUs (AMD EPYC).", "The learned potential PET-OMat, screening and relaxations of candidate slabs, 5 runs: from 8 s (at most 96 atoms) to 4.7 min (at most 200 atoms, 5 faces) on 16 vCPUs (AMD EPYC), summing to 10 min.", "r²SCAN relaxation in a fixed cell, 6 runs (spin-polarised, cell with vacuum, 5 steps): from 83 s (88 atoms, 16 k-points) to 4.4 min (132 atoms, 12 k-points) on 16 vCPUs (AMD EPYC), summing to 17 min.", "r²SCAN single point, 9 runs (spin-polarised): from 88 s (88 atoms, 36 k-points, cell with vacuum) to 5.5 min (132 atoms, 24 k-points, cell with vacuum) on 16 vCPUs (AMD EPYC), summing to 28 min.", "Together these used 15 vCPU-hours.", "These runs were for 6 cuts of its faces together."]}}